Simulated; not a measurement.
{"formula": "Cu2CdSiTe2Se2", "space_group": "Fmm2", "property": "point defect", "of": {"defect": "N on Te's site"}, "method": {"name": "r²SCAN+rVV10 supercell at one k-point, searched from several starting structures in PBEsol, corrected for its size, and set against HSE06's band edges", "program": "VASP 6.6.1, with our DFT code for the band edges and the permittivity, and pydefect 0.10.1 for the correction", "known_error": "Twenty-four acceptors' levels were 0.26 eV from measured ones on average, and mostly too deep; formation energies were 0.5 eV off for Schottky and Frenkel pairs, nearly all in halides, and a like calculation of neutral oxygen vacancies was 0.8 eV off."}, "notes": ["Charges from +1 to −1 were calculated, in a supercell of 48 atoms whose images lie 11.0 Å apart. There, at one mean-value k-point, away from Γ, VASP relaxed seven defect structures with PBEsol, and then, with r²SCAN+rVV10, the best at each charge that the defect held. A relaxation stops, often at its first step in the second functional, once it is predicted to gain under 4 meV more in the first or 8 meV in the second, and that gain is counted. One that runs out of steps may have up to 50 meV left. The size correction (after Kumagai and Oba) uses a static permittivity of 11.5 to 12.5 by axis.", "N₂ is taken as no richer than at 1000 K and 1 bar, and all else is at 0 K.", "Only the nearest neighbours are listed, so longer bonds may be left out.", "The remaining notes are on the crystal's structure and ground state.", "r²SCAN+rVV10 puts Cu's and Ag's filled d levels too high, so such a compound's gap is typically 0.6 to 1.1 eV too narrow, and can close."], "caution": "Some of these results are doubtful; see the notes after them.", "structure": {"cell": {"a": 8.347, "b": 8.419, "c": 11.27}, "sites": [["Cu", "8b", 0.25, 0.25, 0], ["Cd", "4a", 0, 0, 0.2271], ["Si", "4a", 0, 0, 0.7296], ["Te", "8c", 0, 0.2308, 0.8715], ["Se", "8d", 0.2215, 0, 0.6047]], "relaxed_in": "r²SCAN+rVV10", "starting_structure": "a calculated one from the Open Quantum Materials Database"}, "values": {"host_band_gap_eV": 1.18, "stable_charges": [0, -1], "transition_levels": [{"charges": "0/-1", "above_valence_band_eV": 0.04, "below_conduction_band_eV": 1.14, "kind": "shallow acceptor"}], "formation_energy_with_fermi_level_at_valence_band_top_eV": {"0": 3.31, "-1": 3.36}, "formation_energy_with_fermi_level_in_mid_gap_eV": 2.77, "growth_for_these_energies": {"favours_the_defect": "most", "chemical_potentials_from_elements_at_0_K_eV": {"N": -2.12, "Te": -0.14}, "in_equilibrium_with": ["the phases into which the crystal would decompose, in its place", "solid CdTe from the Materials Project", "solid Cu₄Si from our own calculations", "solid Cu₇Te₄ from OQMD", "solid SiSe₂ (structure by analogy)", "solid Cd₄SiSe₆ from the Materials Project", "solid Si₃N₄ from the Materials Project"]}}, "ground_state": {"method": "r²SCAN+rVV10", "program": "our DFT code", "energy_above_hull_meV_per_atom": 32, "magnetic_order": "none"}, "notes_on_the_results": {"notes": ["Aligned by the mean electrostatic potential, HSE06's valence-band top lies 0.47 eV below r²SCAN+rVV10's, and its conduction-band bottom 0.14 eV above r²SCAN+rVV10's, whose gap is 0.58 eV with the supercell's settings. These values leave out spin–orbit coupling, which narrows the ground state's gap by 0.09 eV. Unless it is said below, a deep level stays put while those edges move, so its depth changes by that edge's shift.", "The level (0/−1) is shallow: no deeper state of its hole was found by a search that began in PBEsol, and a hydrogen-like model with a calculated band mass of 0.48 free-electron masses binds it by roughly 0.045 eV.", "At a charge of −1, it has 1 Si at 1.70 Å, 2 Cu at 1.96 Å and 1 Cd at 2.25 Å, where Te had 1 Si at 2.52 Å, 2 Cu at 2.55 Å and 1 Cd at 2.79 Å, and lies 0.4 Å off the site, and 2 Cu atoms have moved 0.8 Å towards the defect's site.", "These energies put the crystal 32 meV per atom above its competing phases of other formulas, so it is taken as level with them, which narrows the chemical potentials' range or fixes them."]}, "run_times": {"this_property": ["Our DFT code, r²SCAN single point, 2 runs (8 atoms): 12 s (4×4×4 k-mesh) and 23 s (200 k-points) on 4 vCPUs (AMD EPYC).", "Our DFT code, r²SCAN single point with band energies, 4 runs (8 atoms): from 16 s (5×5×5 k-mesh, bands at 4 k-points) to 46 s (128 k-points, bands at 110 k-points) on 4 vCPUs (AMD EPYC), summing to 99 s.", "Our DFT code, HSE06 single point with band energies (8 atoms, 75 k-points, bands at 1 k-point): 63 s on 16 vCPUs (AMD EPYC).", "Our DFT code, r²SCAN DFPT Γ-point phonons, permittivity and Born charges with their ground state (8 atoms, 200 k-points, further k-points of its own for the field's response): 97 s on 16 vCPUs (AMD EPYC).", "pydefect, finite-size charge corrections, 6 runs: 2 to 3 s each on 4 vCPUs (AMD EPYC), summing to 16 s.", "Its runs, timed or not, include those on the perfect crystal, and any on an element, but not those behind its hull of competing phases."]}}